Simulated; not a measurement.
{"formula": "CuPdF4", "space_group": "Pc", "property": "magnetic ground state among collinear orders", "method": {"name": "r²SCAN", "program": "dft", "known_error": "On insulators without a U in our tests, it told rightly whether a magnet has a net moment or is an antiferromagnet in 124 of 135, missed measured ordered moments by 0.4 μB on average, and gave an order to 9 of 22 that really have none. Its competing phases and elements may have used any of our builds. Put on one zero, their energies agreed within 0.13 meV per atom in nine of ten, but about one magnetic run in fifty ended in another state."}, "notes": ["The moments are spins alone, and a site's is that within a sphere whose radius is about 0.4 of its atom's shortest bond.", "A label such as F4 counts that element's sites, in the structure's order."], "caution": "Some of these results are doubtful; see the notes after them.", "structure": {"cell": {"a": 5.357, "b": 4.686, "c": 6.034, "beta": 92.93}, "sites": [["Cu", "2a", 0, 0.2467, 0], ["Pd", "2a", 0.4966, 0.2542, 0.7139], ["F", "2a", 0.1617, 0.493, 0.2054], ["F", "2a", 0.3086, 0.0258, 0.9716], ["F", "2a", 0.6929, 0.4794, 0.9861], ["F", "2a", 0.8403, 0.0167, 0.7752]], "relaxed_in": "r²SCAN", "starting_structure": "a calculated one from the Alexandria database"}, "values": {"magnetic_order": "antiferromagnetic", "kind_of_order_is_decided_in_this_method": true, "net_moment_μB_per_formula_unit": 0.0, "site_moments_μB": {"Cu": [0.72, -0.72], "Pd": [1.36, -1.36], "F4": [0.12, -0.12], "F2": [0.06, -0.06], "F3": [0.05, -0.05]}, "list_of_orders_from_another_structure_or_filling": [{"order": "the ground state's order (spins opposed in none of the Cu–Pd pairs at 3.20 Å, all at 3.77 Å and all of the Cu–Cu pairs at 3.82 Å)", "energy_meV_per_magnetic_atom": -48}, {"order": "spins opposed in half of the Cu–Pd pairs at 3.20 Å, all at 3.77 Å and half of the Cu–Cu pairs at 3.82 Å", "energy_meV_per_magnetic_atom": -43}, {"order": "spins opposed in half of the Cu–Pd pairs at 3.20 Å, half at 3.77 Å and half of the Cu–Cu pairs at 3.82 Å", "energy_meV_per_magnetic_atom": -42}, {"order": "Cu opposed to Pd (spins opposed in all of the Cu–Pd pairs at 3.20 Å, all at 3.77 Å and none of the Cu–Cu pairs at 3.82 Å)", "energy_meV_per_magnetic_atom": -36}, {"order": "parallel spins", "energy_meV_per_magnetic_atom": 0}]}, "ground_state": {"method": "r²SCAN", "program": "dft", "energy_above_hull_meV_per_atom": 25}, "notes_on_the_results": {"notes": ["By their coarse meshes of k-points, the list's energies can be several meV off.", "The runs in the list of orders had another structure, spin state or filling of the orbitals than the ground state, so their energies don't measure the coupling of its spins.", "The crystal's relaxation began in space group Pnc2 with 12 atoms in the primitive cell, and didn't keep that symmetry.", "Spins are parallel out to 3.24 Å, and opposed in all of the Cu–Pd pairs at 3.73 Å and in all of the Pd–Pd pairs at 3.80 Å. The spins form alternating (010) layers, 2.3 Å apart.", "This is the lowest state found from 28 collinear starts. The list's distances and energies, per Cu or Pd atom, are from rougher runs with fewer k-points, on one structure from earlier in the search, far from the final one. With the two compared states relaxed and with the full k-points, this state lies 47 meV per Cu or Pd atom below parallel spins. The list leaves out further states, from −38 up. In the list, the state at 0 is a metal.", "Parallel spins gain 98 meV per Cu or Pd atom by a distortion that changes the crystal's symmetry, to which an opposed order led, and the comparison allows for that.", "Without a U, the gap in r²SCAN of a compound with moments on an open d shell can be several times too narrow."]}}